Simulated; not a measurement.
{"case": "H as an interstitial at the interface of Ti(0001) on 4H-SiC(0001)", "method": "The results below are calculated by density functional theory, and not measured. Each follows the name of its functional. The learned potential PET-MAD relaxed 144 starting structures. From its lowest, the roomiest holes and displacements of the best, r²SCAN in our DFT code (PAW, 500 eV, Gaussian smearing of 0.1 eV) relaxed 24 to 0.02 eV/Å on a shifted 4×4 k-mesh, and gave the listed sites' values on 8×8. The slab has a dipole correction. Its two ends are held, at the distance that PET-MAD's relaxation or else the clean cell gave, unless r²SCAN's stress across it was over 0.3 GPa and so reset that. HSE06, also in our DFT code, ran on the whole cell at r²SCAN's structures. Its value is its difference from r²SCAN on 4×4, added to r²SCAN's. Taking that on 3×3 instead moves the energies and shifts that are given by up to 0.03 eV. For 4 of HSE06's sites our DFT code warned that a state with a gap or unpaired electrons might lie lower, which wasn't pursued. Band edges are the bulk crystal's in the same functional, placed in the cell by the potential at its atoms. A site has spin only where a moment is given. Nothing has spin–orbit coupling.", "check_against_measurements": "Too few measurements were found to check this method on compounds: r²SCAN missed 5 measured shifts of the barrier, all but one by hydrogen at an unknown density, by 0.06 eV (root mean square), against 0.14 eV for guessing no change. At contacts on Si and Ge the same method failed its checks of both segregation energies and shifts. No measurement tested a segregation or partition energy at a contact on a compound, which site is lowest, the barriers themselves, or any value in HSE06 or at the lower density.", "numerical_checks": "In 24 cases at contacts, r²SCAN single points in VASP came within 0.08 eV of our DFT code's for one segregation energy each and any shift, and a finer k-mesh moved those by up to 0.04 eV. A longer search found no lower site for that energy but for a form of Se in Si that only a dense sheet can take. A slab thinner by a fifth moved four dopants' energies at one contact by up to 0.07 eV from the semiconductor's interior and 0.13 eV from the metal's.", "limits": "This is one ordered interface at 0 K, with one dopant atom in each cell. It has no steps, dislocations, vacancies, clusters or second phases, which can dominate a real sample, and nothing tests whether so much of the dopant would dissolve.", "interface": "Calculated figures here are r²SCAN's, unless another method is named. Ti (hcp, space group P6_3/mmc, with a = 2.93 and c = 4.64 Å before straining) is laid with its (0001) face on 4H-SiC(0001), and its [1 0 −1 0] direction along the semiconductor's [1 0 −1 0]. The semiconductor has r²SCAN's own lattice, and the contact is strained to fit it, by +4.9% both along that direction and across it. That leaves it under a mean tension of 5.9 GPa, which a relaxed film lacks. That stress lowers a dopant's energy inside the contact by about 0.18 eV for each 5 Å³ that it adds, and does the opposite for one that shrinks the crystal. This orientation was picked because it fits a small cell, and needn't be the one in which a real film grows. The 4H-SiC ends in a plane of 4 Si. The next plane has 4 Ti, and the one over it 4 Ti. The bonds from the semiconductor to the contact, up to 1.2 times the sum of the covalent radii, are 12 Si–Ti of 2.66 Å and 4 C–Ti of 2.61 Å. The slab has 23 Å of the semiconductor under 16 Å of the contact. The contact's far face is held on the strained crystal's sites, and is covered by 4 hydrogen atoms, since it turned magnetic when bare. Hydrogen closes every bond of the semiconductor's far face. A thick or doped crystal would screen the semiconductor's polarisation, but this slab doesn't, so an electron's energy falls by 0.025 eV for each Å of depth. The learned potential PET-MAD searched over where the contact begins and how the two lie, with single atoms of Ti added or removed, and r²SCAN relaxed 3 of its lowest structures. The lowest of those was taken. Short anneals with that potential then found no lower arrangement of the same atoms. The search may have missed a lower structure, and kept only abrupt ones, so any mixing or further reaction of the two crystals is left out. The structure wasn't compared with a measured one.", "definitions": "The segregation energy is that of the cell with H on the lowest site found at the interface, less that with it on the lowest found in one side's interior, both as an interstitial. It is negative where the dopant prefers the interface, which reaches from about 2.6 Å under the boundary to 4.3 Å over it. The boundary is the height at which 4H-SiC, below, meets Ti. The energies in sites count from that lowest site at the interface. Every cell is neutral and has one dopant, so in an interior too the dopants form a sheet. Its carriers can pass to the other side, 1 to 2 nm away, so that reference isn't a bulk crystal's at a set Fermi level. The shift is the doped cell's barrier for electrons less the clean cell's, from the electrostatic potential at the deep atoms of each side, so that it includes any band bending in the first 1 to 2 nm. The barrier for holes changes by as much the other way. A barrier lies between the Fermi level and a band edge of bulk 4H-SiC, and is negative where the Fermi level is in that band. H was also tried in place of Ti, with DFT only where the potential put that near the lowest. Sites that replace different atoms are compared at the chemical potentials that the crystals SiC and Ti set. It wasn't tried in place of C or Si, where it may lie lower.", "warnings": ["In r²SCAN the fit leaves Ti under a mean tension of 5.9 GPa, which can move a misfitting dopant's energy there by tenths of an eV from a relaxed film's.", "There is no value at a lower density, so how far the results are from a lone dopant's is untested.", "Inside 4H-SiC the dopant trades some charge with Ti, which lowers that reference by an amount that depends on its depth and density.", "Some of these results are doubtful; see the notes after them."], "dopant_density_in_1e14_per_cm2": 3.05, "segregation_energy_eV": {"from the interior of 4H-SiC": {"r2SCAN": -3.56, "HSE06": null}, "from the interior of Ti": {"r2SCAN": -0.12, "HSE06": -0.12}}, "electron_barrier_shift_eV": {"r2SCAN": -0.04, "HSE06": -0.04}, "lowest_site_at_the_interface": {"relaxed_in": "r2SCAN", "place": "the interface", "sort": "as an interstitial", "height_over_the_boundary_A": 1.4, "neighbours": "4 Ti at 1.87 to 1.88 Å"}, "partition_energy_eV": {"inside Ti less inside 4H-SiC": {"r2SCAN": -3.44, "HSE06": null}}, "barriers_eV": {"r2SCAN": {"clean": {"for electrons": 0.95, "for holes": 1.65}, "doped": {"for electrons": 0.91, "for holes": 1.69}}, "HSE06": {"clean": {"for electrons": 1.06, "for holes": 2.08}, "doped": {"for electrons": 1.02, "for holes": 2.12}}}, "sites": [{"relaxed_in": "r2SCAN", "place": "the interior of 4H-SiC", "sort": "as an interstitial", "height_over_the_boundary_A": -15.5, "neighbours": "3 Si at 1.86 Å", "moment_muB": {"r2SCAN": 0.8}, "counts_as_the_interface": false, "energy_eV": {"r2SCAN": 3.56}, "raises_the_upper_ends_levels_against_the_lowers_by_eV": {"r2SCAN": -1.44}}, {"relaxed_in": "r2SCAN", "place": "the interior of 4H-SiC", "sort": "as an interstitial", "height_over_the_boundary_A": -15.5, "neighbours": "3 Si at 1.86 Å", "moment_muB": {"r2SCAN": 0.8}, "counts_as_the_interface": false, "energy_eV": {"r2SCAN": 3.56, "HSE06": null}, "raises_the_upper_ends_levels_against_the_lowers_by_eV": {"r2SCAN": -1.44}}, {"relaxed_in": "r2SCAN", "place": "the interface", "sort": "as an interstitial", "height_over_the_boundary_A": 1.4, "neighbours": "4 Ti at 1.87 to 1.88 Å", "counts_as_the_interface": true, "energy_eV": {"r2SCAN": 0.0, "HSE06": 0.0}, "electron_barrier_shift_eV": {"r2SCAN": -0.04, "HSE06": -0.04}}, {"relaxed_in": "r2SCAN", "place": "the interface", "sort": "as an interstitial", "height_over_the_boundary_A": 2.1, "neighbours": "6 Ti at 2.13 to 2.14 Å", "counts_as_the_interface": true, "energy_eV": {"r2SCAN": 0.03, "HSE06": 0.03}, "electron_barrier_shift_eV": {"r2SCAN": 0.0, "HSE06": -0.03}}, {"relaxed_in": "r2SCAN", "place": "the interface", "sort": "as an interstitial", "height_over_the_boundary_A": 2.8, "neighbours": "4 Ti at 1.88 to 1.90 Å", "counts_as_the_interface": true, "energy_eV": {"r2SCAN": 0.05}, "electron_barrier_shift_eV": {"r2SCAN": -0.03}}, {"relaxed_in": "r2SCAN", "place": "the interface", "sort": "as an interstitial", "height_over_the_boundary_A": 4.3, "neighbours": "6 Ti at 2.13 to 2.17 Å", "counts_as_the_interface": true, "energy_eV": {"r2SCAN": 0.09}, "electron_barrier_shift_eV": {"r2SCAN": -0.01}}, {"relaxed_in": "r2SCAN", "place": "the interior of Ti", "sort": "as an interstitial", "height_over_the_boundary_A": 8.8, "neighbours": "6 Ti at 2.14 to 2.15 Å", "counts_as_the_interface": false, "energy_eV": {"r2SCAN": 0.12, "HSE06": 0.12}}, {"relaxed_in": "r2SCAN", "place": "the interior of Ti", "sort": "as an interstitial", "height_over_the_boundary_A": 11.1, "neighbours": "6 Ti at 2.13 to 2.15 Å", "counts_as_the_interface": false, "energy_eV": {"r2SCAN": 0.13}}], "change_in_an_electrons_potential_energy": {"about": "In r²SCAN, with the dopant on that lowest site: the median over the other atoms in slices of 4 Å, against the deep atoms of 4H-SiC.", "height_over_the_boundary_A": [-24, -22, -18, -14, -10, -6, -2, 2, 7, 10, 13, 17], "eV": [0.0, 0.0, 0.0, 0.0, 0.0, 0.0, -0.01, -0.01, 0.04, 0.04, 0.04, 0.04]}, "why_null": ["For HSE06's segregation energy from 4H-SiC, HSE06's partition energy and an energy in sites: the metal took on a moment far from the dopant, which the clean cell wasn't allowed."], "structures": {"about": "Cartesian positions in Å, both relaxed in r²SCAN. The doped one has the lowest site at the interface, and began from PET-MAD's relaxed structure. Atoms count from 1.", "cell": [[6.1552, 0.0, 0.0], [-3.0776, 5.3306, 0.0], [0.0, 0.0, 55.9466]], "boundary_z": 31.84, "held_atoms": [1, 2, 9, 10, 17, 18, 25, 26, 33, 34, 35, 36, 100, 101, 105, 106, 110, 111, 115, 116, 117, 118, 119, 120], "clean": ["C 6.144 0.008 7.600", "Si 1.528 4.450 8.190", "C 1.528 4.450 10.075", "Si -0.011 3.562 10.710", "C -0.011 3.562 12.601", "Si 1.528 4.450 13.229", "C 1.528 4.450 15.113", "Si 6.144 0.008 15.748", "C 4.606 2.673 7.600", "Si 3.067 1.785 8.190", "C 3.067 1.785 10.075", "Si 1.528 0.896 10.710", "C 1.528 0.897 12.601", "Si 3.067 1.785 13.229", "C 3.067 1.785 15.113", "Si 4.606 2.674 15.748", "C 3.067 0.008 7.600", "Si -1.550 4.450 8.190", "C -1.550 4.450 10.075", "Si 3.067 3.562 10.710", "C 3.067 3.562 12.601", "Si -1.550 4.450 13.229", "C -1.550 4.450 15.113", "Si 3.067 0.008 15.748", "C 1.528 2.673 7.600", "Si -0.011 1.785 8.190", "C -0.011 1.785 10.075", "Si 4.606 0.896 10.710", "C 4.606 0.897 12.601", "Si -0.011 1.785 13.229", "C -0.011 1.785 15.113", "Si 1.528 2.674 15.748", "H 6.144 0.008 6.500", "H 4.606 2.673 6.500", "H 3.067 0.008 6.500", "H 1.528 2.673 6.500", "C 6.145 0.009 17.639", "Si 1.528 4.451 18.267", "C 1.529 4.451 20.152", "Si -0.010 3.562 20.786", "C 4.606 2.674 17.639", "Si 3.067 1.785 18.267", "C 3.067 1.786 20.152", "Si 1.529 0.897 20.786", "C 3.067 0.008 17.639", "Si -1.549 4.451 18.267", "C -1.549 4.451 20.152", "Si 3.067 3.562 20.786", "C 1.528 2.674 17.639", "Si -0.011 1.785 18.267", "C -0.010 1.786 20.152", "Si 4.606 0.897 20.786", "C -0.010 3.562 22.677", "Si 1.529 4.451 23.305", "C 1.530 4.451 25.190", "Si 6.146 0.009 25.825", "C 6.147 0.009 27.717", "Si 1.531 4.451 28.342", "C 1.532 4.451 30.221", "Si -0.007 3.562 30.856", "C 4.607 0.897 22.677", "Si -0.010 1.786 23.305", "C -0.009 1.786 25.190", "Si 1.530 2.674 25.825", "C 1.530 2.674 27.717", "Si -0.008 1.786 28.342", "C -0.007 1.786 30.221", "Si 4.610 0.897 30.856", "Ti 4.614 2.675 35.059", "Ti 3.082 1.785 37.312", "Ti -1.547 4.452 32.831", "Ti 3.076 0.009 35.059", "Ti -1.534 4.451 37.312", "Ti -0.008 1.787 32.831", "C 3.068 3.562 22.677", "Si -1.549 4.451 23.305", "C -1.548 4.451 25.190", "Si 3.068 0.009 25.825", "C 3.069 0.009 27.717", "Si -1.547 4.451 28.342", "C -1.546 4.451 30.221", "Si 3.071 3.562 30.856", "C 1.529 0.897 22.677", "Si 3.068 1.786 23.305", "C 3.068 1.786 25.190", "Si 4.607 2.674 25.825", "C 4.608 2.674 27.717", "Si 3.069 1.786 28.342", "C 3.071 1.786 30.221", "Si 1.532 0.897 30.856", "Ti 1.537 2.675 35.059", "Ti 0.005 1.785 37.312", "Ti 1.531 4.452 32.831", "Ti 6.153 0.009 35.059", "Ti 1.543 4.451 37.312", "Ti 3.069 1.787 32.831", "Ti 0.003 0.012 39.539", "Ti 1.542 4.457 41.777", "Ti -0.004 0.022 43.997", "Ti 1.534 4.468 46.282", "Ti -0.005 0.026 48.515", "Ti -1.536 2.678 39.539", "Ti 3.081 1.792 41.777", "Ti -1.543 2.688 43.997", "Ti 3.073 1.803 46.282", "Ti -1.544 2.692 48.515", "Ti 3.080 0.012 39.539", "Ti -1.536 4.457 41.777", "Ti 3.073 0.022 43.997", "Ti -1.544 4.468 46.282", "Ti 3.073 0.026 48.515", "Ti 1.542 2.678 39.539", "Ti 0.003 1.792 41.777", "Ti 1.535 2.688 43.997", "Ti -0.005 1.803 46.282", "Ti 1.534 2.692 48.515", "H 3.073 3.580 49.447", "H 4.612 0.915 49.447", "H -0.005 3.580 49.447", "H 1.534 0.915 49.447"], "doped": ["C 6.144 0.008 7.544", "Si 1.528 4.450 8.134", "C 1.528 4.450 10.019", "Si -0.011 3.562 10.654", "C -0.010 3.562 12.545", "Si 1.529 4.451 13.173", "C 1.529 4.451 15.058", "Si 6.145 0.009 15.692", "C 4.606 2.673 7.544", "Si 3.067 1.785 8.134", "C 3.067 1.785 10.019", "Si 1.528 0.897 10.654", "C 1.529 0.897 12.545", "Si 3.067 1.785 13.173", "C 3.068 1.785 15.058", "Si 4.606 2.674 15.692", "C 3.067 0.008 7.544", "Si -1.550 4.450 8.134", "C -1.550 4.450 10.019", "Si 3.067 3.562 10.654", "C 3.067 3.562 12.545", "Si -1.549 4.451 13.173", "C -1.549 4.451 15.058", "Si 3.068 0.009 15.692", "C 1.528 2.673 7.544", "Si -0.011 1.785 8.134", "C -0.011 1.785 10.019", "Si 4.606 0.897 10.654", "C 4.606 0.897 12.545", "Si -0.010 1.785 13.173", "C -0.010 1.785 15.058", "Si 1.529 2.674 15.692", "H 6.144 0.008 6.444", "H 4.606 2.673 6.444", "H 3.067 0.008 6.444", "H 1.528 2.673 6.444", "C 6.145 0.009 17.584", "Si 1.529 4.451 18.211", "C 1.529 4.451 20.096", "Si -0.009 3.563 20.731", "C 4.607 2.674 17.584", "Si 3.068 1.786 18.211", "C 3.068 1.786 20.096", "Si 1.529 0.897 20.731", "C 3.068 0.009 17.584", "Si -1.549 4.451 18.211", "C -1.548 4.451 20.096", "Si 3.068 3.563 20.731", "C 1.529 2.674 17.584", "Si -0.010 1.786 18.211", "C -0.009 1.786 20.096", "Si 4.607 0.897 20.731", "C -0.009 3.563 22.622", "Si 1.530 4.451 23.249", "C 1.530 4.451 25.134", "Si 6.146 0.009 25.769", "C 6.146 0.010 27.661", "Si 1.531 4.450 28.290", "C 1.531 4.448 30.171", "Si -0.020 3.569 30.804", "C 4.607 0.897 22.622", "Si -0.009 1.786 23.249", "C -0.008 1.786 25.134", "Si 1.530 2.674 25.770", "C 1.531 2.674 27.663", "Si -0.007 1.786 28.290", "C -0.006 1.787 30.172", "Si 4.608 0.897 30.799", "Ti 4.606 2.652 35.054", "Ti 3.076 1.785 37.310", "Ti -1.545 4.449 32.830", "Ti 3.088 0.022 35.054", "Ti -1.545 4.453 37.297", "Ti -0.039 1.766 32.765", "C 3.069 3.563 22.622", "Si -1.548 4.451 23.250", "C -1.547 4.451 25.136", "Si 3.070 0.009 25.769", "C 3.071 0.009 27.661", "Si -1.547 4.451 28.278", "C -1.547 4.451 30.150", "Si 3.082 3.570 30.804", "C 1.530 0.897 22.622", "Si 3.069 1.786 23.249", "C 3.069 1.786 25.134", "Si 4.608 2.673 25.769", "C 4.608 2.672 27.661", "Si 3.069 1.786 28.290", "C 3.067 1.787 30.171", "Si 1.531 0.883 30.805", "Ti 1.526 2.679 35.103", "Ti -0.012 1.784 37.311", "Ti 1.532 4.488 32.765", "Ti 6.126 0.023 35.054", "Ti 1.533 4.461 37.311", "Ti 3.102 1.767 32.769", "Ti -0.003 0.012 39.540", "Ti 1.532 4.459 41.774", "Ti -0.010 0.024 43.996", "Ti 1.534 4.469 46.282", "Ti -0.005 0.026 48.515", "Ti -1.547 2.684 39.540", "Ti 3.070 1.796 41.775", "Ti -1.548 2.689 43.996", "Ti 3.073 1.803 46.282", "Ti -1.544 2.692 48.515", "Ti 3.066 0.013 39.540", "Ti -1.545 4.460 41.778", "Ti 3.068 0.024 43.996", "Ti -1.544 4.469 46.282", "Ti 3.073 0.026 48.515", "Ti 1.532 2.680 39.547", "Ti -0.005 1.796 41.774", "Ti 1.529 2.689 43.998", "Ti -0.005 1.803 46.282", "Ti 1.534 2.692 48.515", "H 3.073 3.580 49.447", "H 4.612 0.915 49.447", "H -0.005 3.580 49.447", "H 1.534 0.915 49.447", "H 1.531 2.674 33.225"]}, "notes_on_the_results": {"warnings": ["The clean cell has a built-in field, so its band edges are followed to the boundary, and in r²SCAN its barriers change by 0.02 eV for each Å by which that is placed differently."]}, "run_times": ["r²SCAN relaxation in our DFT code, 31 runs (120 to 121 atoms): 103 to 575 s each on 16 vCPUs (AMD EPYC).", "search of the dopant's sites with the learned potential PET-MAD (120 atoms): 264 s on 16 vCPUs (Intel Xeon).", "r²SCAN single point in our DFT code, 19 runs (120 to 121 atoms): 53 to 362 s each on 16 vCPUs (AMD EPYC, Intel Xeon).", "r²SCAN single point in our DFT code, 2 runs (121 atoms): 349 to 365 s each on 32 vCPUs (AMD EPYC).", "HSE06 single point in our DFT code, 7 runs (120 to 121 atoms): 199 to 1,465 s each on 32 vCPUs (AMD EPYC, Intel Xeon).", "HSE06 single point in our DFT code, 4 runs (120 to 121 atoms): 217 to 288 s each on 16 vCPUs (AMD EPYC).", "r²SCAN band edges of a bulk crystal in our DFT code, 2 runs (8 atoms): 7 s each on 16 vCPUs (AMD EPYC).", "HSE06 band edges of a bulk crystal in our DFT code (8 atoms): 13 s on 16 vCPUs (AMD EPYC)."]}